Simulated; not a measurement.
{"material": "Pm-3m ScRh₃(111) on P6₃/mmc Ru(0001)", "family": "joints between two conductors", "design": {"substrate": "Ru", "film": "ScRh3", "fit": 1}, "method": "One abrupt interface between two stoichiometric slabs in vacuum, at 0 K, with the film strained to the substrate. Indices are on the axes of each space group's standard setting. Each crystal was relaxed beforehand in r²SCAN+rVV10 in VASP. The learned potential PET-MAD ranked its faces and endings, and with D3 chose the arrangement, and but for magnetic metals and some other magnets set the film's thinning and inner displacements and each slab's far face, which DFT holds as they are. r²SCAN+rVV10 in our DFT code (PAW, 480 eV, dipole correction) relaxed up to 6 Å on each side of the interface, and the same atoms of each slab alone, for up to three pairs of endings. The values are those of the pair with the highest work of separation less the cost of its two cuts, which is the potential's less what the bare slabs gain in DFT.", "check_against_measurements": {"summary": "The works were compared with published values for 30 pairs. The 6 pairs of solid elements, whose values rest on estimated surface energies, were 0.27 J/m² off (root mean square), but the 24 of a metal on a carbide, nitride or boride, mostly measured as liquid drops and then raised by 28% (the median by which the solid metals' calculated surface energies exceed their liquids' measured surface tensions), were 1.3 J/m² too high on average, and their differences hardly beat predicting none (1.15 against 1.26 J/m²). The work functions of 41 faces, nearly all of elements, were 0.31 eV off, and 0.11 eV too low on average. Works between other compounds, and the distance, are unchecked. About a fifth of the library was added after this comparison: most of its magnets, ordered alloys and semimetals, every crystal of over 24 atoms, and those with Pr, Nd or a noble gas.", "properties": {"work of separation": {"bar": "missed, with an error in a change of 1.18 J/m², against a bar of 0.45 and 1.44 for predicting no change", "least_change_taken_as_resolved": "1.45 J/m²"}, "contact potential": {"bar": "missed, with an error in a change of 0.41 eV, against a bar of 0.30 and 0.82 for predicting no change", "least_change_taken_as_resolved": "0.45 eV"}}}, "warnings": ["Nothing tests how far the two crystals would react in time, or whether this interface could be grown. Other faces, endings or oxygen contents can give very different values."], "substrate": {"formula": "Ru", "space_group": "P6_3/mmc", "lattice_lengths_A": [2.699, 2.699, 4.267], "face": "(0001)", "cells_in_the_ending": 1, "outer_planes_before_relaxing": "Ru, Ru at 2.1 Å", "bare_work_function_eV": 5.14}, "film": {"formula": "ScRh3", "space_group": "Pm-3m", "lattice_lengths_A": [3.891, 3.891, 3.891], "face": "(111)", "cells_in_the_ending": 1, "outer_planes_before_relaxing": "ScRh₃, ScRh₃ at 2.2 Å", "on_the_relaxed_bare_face": "each element's outermost atom lies at a depth of 0.0 Å for Sc and 0.1 Å for Rh", "note": "The lattice lengths are the unstrained crystal's, and the bare levels the strained film's.", "bare_work_function_eV": 4.36}, "fit": "1 cell of ScRh₃(111) on 4 of Ru(0001), with [01-1] along [11-20], in 25.2 Å² and 48 atoms; the film is strained by −1.9% and −1.9% in the plane and +1.3% along its normal", "values": {"work_of_separation_J_per_m2": 5.27, "shortest_distance_across_A": 2.62, "contact_potential_eV": -0.78}, "standard_errors": {}, "definitions": {"work_of_separation_J_per_m2": "The energy to part the interface into two relaxed slabs, with the film still strained.", "shortest_distance_across_A": "The shortest distance between an atom of the substrate and one of the film.", "contact_potential_eV": "The film's work function less the substrate's, on the bare faces that join."}, "search": ["the learned potential PET-MAD, with D3's dispersion, relaxed 32 placings, and has a work of separation of 5.43 J/m² for this one", "Ru ends, before relaxing and in one cell of its face, in Ru, Ru at 2.1 Å", "ScRh₃ ends, before relaxing and in one cell of its face, in ScRh₃, ScRh₃ at 2.2 Å"], "other_endings": [], "bonding": "shortest distance across 2.62 Å (Rh–Ru, the film's atom first); contacts within 1.17 times their covalent radii and 0.7 Å of both atoms' shortest: Rh–Ru 35.7 per nm² at 2.62–2.70 Å, Sc–Ru 11.9 per nm² at 2.85–2.86 Å", "structure": {"cell_A": [[5.398, 0.0, 0.0], [-2.699, 4.675, 0.0], [0.0, 0.0, 38.4]], "symbols": "Ru Ru Ru Ru Ru Ru Ru Ru Ru Ru Ru Ru Ru Ru Ru Ru Ru Ru Ru Ru Ru Ru Ru Ru Sc Rh Rh Rh Sc Rh Rh Rh Sc Rh Rh Rh Sc Rh Rh Rh Sc Rh Rh Rh Sc Rh Rh Rh", "substrate_atoms": 24, "positions_from_the_learned_potential_A": [[0.0, 1.56, 7.13], [1.35, 0.78, 9.18], [-0.0, 1.56, 11.33], [1.35, 0.78, 13.45], [0.01, 1.55, 15.58], [1.35, 0.78, 17.75], [-1.35, 3.89, 7.13], [0.0, 3.12, 9.18], [-1.35, 3.89, 11.33], [0.0, 3.12, 13.45], [-1.35, 3.91, 15.58], [-0.02, 3.1, 17.67], [2.7, 1.56, 7.13], [4.05, 0.78, 9.18], [2.7, 1.56, 11.33], [4.05, 0.78, 13.45], [2.69, 1.55, 15.58], [4.05, 0.8, 17.66], [1.35, 3.89, 7.13], [2.7, 3.12, 9.18], [1.35, 3.89, 11.33], [2.7, 3.12, 13.45], [1.35, 3.89, 15.61], [2.72, 3.1, 17.66], [4.04, 2.33, 31.27], [1.34, 2.32, 31.17], [2.7, 4.67, 31.17], [-0.01, 4.67, 31.17], [1.34, 0.77, 28.94], [4.04, 0.78, 28.98], [-0.01, 3.1, 28.98], [2.7, 3.1, 28.98], [1.35, 3.89, 26.72], [-1.35, 3.89, 26.72], [2.69, 1.55, 26.72], [-0.0, 1.55, 26.72], [4.05, 2.34, 24.46], [1.35, 2.33, 24.45], [2.7, 4.67, 24.44], [0.0, 4.67, 24.44], [1.35, 0.77, 22.2], [4.05, 0.78, 22.19], [-0.01, 3.1, 22.18], [2.71, 3.11, 22.19], [1.35, 3.89, 20.02], [-1.35, 3.88, 19.88], [2.71, 1.56, 19.88], [-0.01, 1.56, 19.88]], "relaxed_positions_A": [[0.0, 1.56, 7.13], [1.35, 0.78, 9.18], [-0.0, 1.56, 11.33], [1.34, 0.78, 13.47], [0.02, 1.55, 15.58], [1.34, 0.78, 17.76], [-1.35, 3.89, 7.13], [0.0, 3.12, 9.18], [-1.35, 3.89, 11.33], [-0.01, 3.12, 13.46], [-1.35, 3.91, 15.58], [-0.01, 3.12, 17.65], [2.7, 1.56, 7.13], [4.05, 0.78, 9.18], [2.7, 1.56, 11.33], [4.04, 0.78, 13.46], [2.68, 1.55, 15.58], [4.04, 0.79, 17.65], [1.35, 3.89, 7.13], [2.7, 3.12, 9.18], [1.35, 3.89, 11.33], [2.69, 3.12, 13.46], [1.35, 3.89, 15.62], [2.7, 3.11, 17.66], [4.05, 2.33, 31.28], [1.35, 2.33, 31.18], [2.71, 4.67, 31.18], [-0.0, 4.68, 31.18], [1.35, 0.77, 28.96], [4.05, 0.78, 28.99], [-0.0, 3.1, 28.99], [2.71, 3.1, 28.99], [1.35, 3.89, 26.73], [-1.34, 3.89, 26.73], [2.7, 1.55, 26.73], [0.01, 1.55, 26.73], [4.05, 2.33, 24.45], [1.35, 2.33, 24.45], [2.71, 4.67, 24.45], [-0.0, 4.67, 24.45], [1.35, 0.77, 22.18], [4.05, 0.78, 22.19], [-0.0, 3.11, 22.19], [2.71, 3.11, 22.19], [1.35, 3.89, 20.04], [-1.35, 3.89, 19.86], [2.7, 1.56, 19.86], [-0.01, 1.56, 19.87]], "largest_force_eV_per_A": 0.019}, "run_times": ["structure search with the learned potential PET-MAD and D3 (48 atoms): 83 s on 16 vCPUs (AMD EPYC).", "r²SCAN+rVV10 relaxation of a slab in our DFT code, 3 runs (24 to 48 atoms): 28 to 83 s each on 16 vCPUs (AMD EPYC).", "r²SCAN+rVV10 single point of a slab in our DFT code, 3 runs (24 to 48 atoms): 25 to 120 s each on 16 vCPUs (AMD EPYC)."]}